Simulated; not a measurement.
{"formula": "HfZrO4", "space_group": "Cmmm", "property": "point defect", "of": {"defect": "O vacancy", "site": ["O", "4j", 0, 0.1935, 0.5]}, "method": {"name": "DD-RSH-CAM supercell at one k-point, with the atoms relaxed from where r²SCAN left them after a search in PBEsol, and corrected for its size, with r²SCAN's changes of energy in a larger supercell of 144 atoms", "program": "VASP 6.6.1, with our DFT code for the band gap and the permittivities, and pydefect 0.10.1 for the correction", "known_error": "Seven anion vacancies' levels were 0.2 eV from measured ones on average; those tests had no larger supercell and no relaxation in the hybrid."}, "notes": ["An element's sites are numbered in the order in which the structure lists them.", "The remaining notes are on the crystal's structure and ground state.", "The gap in r²SCAN is typically 20 to 30% too narrow, by our tests."], "caution": "Some of these results are doubtful; see the notes after them.", "structure": {"cell": {"a": 6.856, "b": 6.871, "c": 3.238}, "sites": [["Hf", "2a", 0, 0, 0], ["Zr", "2c", 0.5, 0, 0.5], ["O", "4g", 0.3043, 0, 0], ["O", "4j", 0, 0.1935, 0.5]], "relaxed_in": "r²SCAN", "starting_structure": "a calculated one from the Materials Project"}, "values": {"host_band_gap_eV": 6.45, "stable_charges": [2, 1, 0], "further_charges_may_be_stable": true, "transition_levels": [{"charges": "+2/+1", "above_valence_band_eV": 4.34, "below_conduction_band_eV": 2.11}, {"charges": "+1/0", "above_valence_band_eV": 4.94, "below_conduction_band_eV": 1.5}], "capture_of_a_carrier": {"charge_before": 1, "captures": "hole", "zero_phonon_line_eV": 4.34, "relaxation_energy_eV": 1.21, "mean_phonon_energy_meV": 54, "huang_rhys_factor": 22.3, "classical_barrier_to_nonradiative_capture_eV": 2.02, "emission_peak_if_radiative_eV": 3.13, "emission_width_at_300_K_eV": 0.68}}, "ground_state": {"method": "r²SCAN", "program": "our DFT code", "energy_above_hull_meV_per_atom": 52, "magnetic_order": "none"}, "notes_on_the_results": {"notes": ["Charges from +2 to 0 were calculated, in a supercell of 72 atoms whose images lie 9.7 Å apart. There, at one mean-value k-point, away from Γ, VASP relaxed 24 defect structures with PBEsol, and then, with r²SCAN, the best at each charge that the defect held. A relaxation stops, often at its first step in the second functional, once it is predicted to gain under 4 meV more in the first or 8 meV in the second, and that gain is counted. One that runs out of steps may have up to 50 meV left. The size correction (after Kumagai and Oba) uses a static permittivity of 27 to 32 by axis. Each of two sites of O had its own search through the charges. The numbers here are for the site O2, on which the defect costs least in r²SCAN, to within 0.1 eV, in mid-gap.", "VASP then relaxed the perfect cell and three of the defect's structures in DD-RSH-CAM, on the same lattice. The perfect cell's atoms moved by up to 0.01 Å, which gained 0.03 eV, and the defect's structures were given the same moves beforehand. The valence-band top is the perfect cell's highest level, moved by r²SCAN's step from its k-point to the true top, and the gap of 6.4 eV is DD-RSH-CAM's by our DFT code. These values leave out spin–orbit coupling, which hardly changes the ground state's gap. DD-RSH-CAM's share of exact exchange falls from 100% at short range to 22% at long range, which is the inverse of the crystal's electronic permittivity, and is half way between at 0.3 Å. Where a band edge is made of d levels whose shell isn't full, DD-RSH-CAM's gap can be far too wide: by 1 to 3 eV in the monoxides from MnO to NiO (Liu et al., 2020, J. Phys.: Condens. Matter 32, 015502). In our tests it is 0.7 eV too wide in TiO₂, whose shell is empty, and in LiCoO₂, whose cobalt has no moment, it is 6.5 eV where HSE06 gives 4.2.", "With r²SCAN, VASP also relaxed the states that are stable or nearly so in a larger supercell, of 144 atoms whose images lie 13.7 Å apart, and corrected them likewise. That changed their energies by −0.09 eV at +2, +0.01 eV at +1 and +0.04 eV at 0. DD-RSH-CAM wasn't run in that cell, and its energies at those charges are given the same changes.", "As the Fermi level rises through the gap, the defect's charge goes from +2 to +1, then 0. (+2/+1) lies 4.34 eV above the valence-band top and 2.11 eV below the conduction-band bottom. (+1/0) lies 4.94 eV above the valence-band top and 1.50 eV below the conduction-band bottom.", "Counting from the valence-band top, the study from r²SCAN's energies, in HSE06's gap of 5.3 eV, has (+2/+1) at 3.46 eV; (+1/0) at 4.09 eV. That puts (+2/+1) 1.83 eV and (+1/0) 1.20 eV below HSE06's conduction-band bottom.", "At a charge of +2, its 2 nearest Hf (at first 2.09 Å away) move about 0.3 Å outwards, and its nearest Zr (at first 2.11 Å away) moves about 0.3 Å outwards. At a charge of +1, with one unpaired electron and 67% of the atoms' spin on two Hf and one Zr, its 2 nearest Hf (at first 2.09 Å away) move about 0.15 Å outwards, and its nearest Zr (at first 2.11 Å away) moves about 0.15 Å outwards. At a charge of 0, its 2 nearest Hf (at first 2.09 Å away) move about 0.05 Å outwards, and its nearest Zr (at first 2.11 Å away) moves by under 0.05 Å on average.", "The defect's own relaxation in DD-RSH-CAM gained 0.03 eV at +2, 0.01 eV at +1 and 0.01 eV at 0.", "At a charge of +1 the defect can capture a hole from the valence-band top, which frees 4.34 eV. The atoms then move, by 3.6 amu^½ Å in mass-weighted distance, and give 1.21 eV to phonons, so the emission peaks at 3.13 eV. Of that relaxation, 0.37 eV is the correction for the cell's size, mostly for the ions' polarisation beyond it. The motion and its forces are only those within the cell. By the forces that set off that motion, the phonons' mean energy is 54 meV, and so the Huang–Rhys factor is 22. That makes the band 0.60 eV wide at half its height in the cold, and 0.68 eV at 300 K. The two states' parabolas cross 2.0 eV up, which is the classical barrier to capture without light. Any error in DD-RSH-CAM's gap passes into these energies. Stiff modes rule the phonons' mean energy, so the Huang–Rhys factor is a lower bound. This hybrid's light wasn't checked against measurement.", "No run was made at a negative charge, since the search stops where PBEsol shows no level of the defect's own for more electrons, so such a state isn't ruled out.", "The levels on the other site are only for information, and are from r²SCAN's energies in the first supercell, counted from HSE06's valence-band top. On O1 it costs 0.06 eV more in mid-gap, and has (+2/+1) at 3.36 eV; (+1/0) at 4.06 eV; (0/−1) at 4.68 eV; (−1/−3) at 4.74 eV; (−3/−4) at 5.17 eV. Another site is within 0.1 eV of the cheapest somewhere in the gap, and its acceptor level may differ from the reported site's by over 0.25 eV, so the real crystal may have both sites' levels.", "The remaining notes are on the crystal's structure and ground state.", "Another structure of this formula, one from the Materials Project in space group I4_1md, lies 15 meV per atom below the crystal."]}, "run_times": {"this_property": ["Our DFT code, r²SCAN DFPT permittivity and Born charges with their ground state (6 atoms, 128 k-points, 128-point k-mesh for the density and further k-points of its own for the field's response): 17 s on 4 vCPUs (AMD EPYC).", "Our DFT code, RPA@r²SCAN dielectric matrix at one q-point with its ground state (6 atoms, 8 k-points, 685 empty bands, 150 eV screening cutoff): 9 s on 4 vCPUs (AMD EPYC).", "Our DFT code, DD-RSH-CAM single point (6 atoms, 64 k-points): 13 s on 16 vCPUs (AMD EPYC).", "Our DFT code, r²SCAN single point (6 atoms, 128 k-points): 6 s on 4 vCPUs (AMD EPYC).", "Our DFT code, HSE06 single point (6 atoms, 64 k-points): 6 s on 16 vCPUs (AMD EPYC).", "Our DFT code, r²SCAN single point with band energies (6 atoms, 216 k-points, bands at 4 k-points): 4 s on 4 vCPUs (AMD EPYC).", "Our DFT code, r²SCAN DFPT Γ-point phonons, permittivity and Born charges with their ground state (6 atoms, 128 k-points, 128-point k-mesh for the density and further k-points of its own for the field's response): 28 s on 4 vCPUs (AMD EPYC).", "pydefect, finite-size charge corrections, 34 runs: 2 to 3 s each on 4 vCPUs, summing to 79 s.", "Its runs, timed or not, include those on the perfect crystal, and the semilocal search for the defect's structures."]}}